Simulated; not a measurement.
{"formula": "Ag15In4Sb", "space_group": "P4/mmm", "property": "plasma frequency and Fermi velocity", "method": {"name": "r²SCAN", "program": "The DFT code and BoltzTraP2 26.3.1", "known_error": "In our tests on 28 metals, its plasma frequencies missed the measured ones by 13% in the median and were mostly too high, most of all in the magnets Fe and FeSn, at 1.7 and 2.6 times the measured."}, "notes": ["BoltzTraP2 interpolated the bands from 6672 irreducible k-points. The sums over the Fermi surface are at 300 K, without spin–orbit coupling. The plasma frequency is Drude's, unscreened. All electrons are taken to have one mean free path λ, which isn't calculated. Correlations that make electrons heavier are left out."], "values": {"plasma_frequency_eV": 6.71, "rms_fermi_velocity_1e5_m_per_s": 10.5, "resistivity_times_mean_free_path_1e-16_ohm_m2": 12.0, "lowest_plasma_frequency_eV": 6.03, "highest_plasma_frequency_eV": 7.03, "resistivity_times_mean_free_path_along_best_axis_1e-16_ohm_m2": 11.1, "resistivity_times_mean_free_path_along_worst_axis_1e-16_ohm_m2": 14.5}, "structure": {"cell": {"a": 4.199, "c": 21.04}, "sites": [["Ag", "1a", 0, 0, 0], ["Ag", "2e", 0, 0.5, 0.5], ["Ag", "2g", 0, 0, 0.2027], ["Ag", "2g", 0, 0, 0.4009], ["Ag", "4i", 0, 0.5, 0.1039], ["Ag", "4i", 0, 0.5, 0.302], ["In", "2h", 0.5, 0.5, 0.2026], ["In", "2h", 0.5, 0.5, 0.4012], ["Sb", "1c", 0.5, 0.5, 0]], "relaxed_in": "r²SCAN", "starting_structure": "a calculated one from the Alexandria database"}, "ground_state": {"method": "r²SCAN", "program": "dft", "energy_above_hull_meV_per_atom": 36, "magnetic_order": "none"}, "notes_on_the_results": {"notes": ["The plasma frequency is 7.03 eV in the ab plane and 6.03 along c, with a root mean square of 6.71. On their own k-mesh, these sums have 0.29 states per eV and atom at the Fermi level.", "The resistivity times λ is 11.1 × 10⁻¹⁶ Ω m² in the ab plane and 14.5 along c, with a harmonic mean of 12.0."]}, "run_times": {"this_property": ["r²SCAN single point with band energies, 32 runs (20 atoms, 128 k-points): from 15 s (bands at 40 k-points) to 2.9 min (bands at 320 k-points) on 16 vCPUs (Intel Xeon), summing to 46 min.", "BoltzTraP2, band interpolation and Boltzmann transport, 6 runs (20 atoms, 11 bands): from 7 s (77 irreducible k-points) to 58 s (2,604 irreducible k-points) on 4 vCPUs (AMD EPYC), summing to 2.0 min.", "BoltzTraP2, band interpolation and Boltzmann transport (20 atoms, 11 bands, 6,672 irreducible k-points): 3.5 min on 32 vCPUs (AMD EPYC).", "Together these used 14 vCPU-hours."]}}